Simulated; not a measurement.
{"formula": "La2Pt2O5", "space_group": "P4_2/m", "property": "relaxed structure and formation energy", "method": {"name": "r²SCAN", "program": "dft", "known_error": "On oxides and halides in our tests, it missed measured formation enthalpies by 0.07 eV per atom and volumes by 1% on average. Its competing phases and elements may have used any of our builds. Put on one zero, their energies agreed within 0.13 meV per atom in nine of ten, but about one magnetic run in fifty ended in another state."}, "notes": ["A learned potential took the relaxation's first steps, and DFT finished it. No distortion of lower symmetry was looked for, except any that an order of spins or orbitals brings, so the crystal may be unstable against one.", "The values with spin–orbit coupling rest on a further run, with no atom moved. All the others leave it out.", "The hull is built from a list of measured and predicted phases of these elements, in the same method. Most of those were relaxed by a learned potential and then loosely by DFT, which in a few left the potential's cell as it was.", "In our tests the cohesive energies of 22 transition metals missed by 0.4 eV per atom on average, and a compound carries its elements' errors in proportion.", "A label such as O1 counts that element's sites, in the structure's order.", "The formation energy is relative to double hcp La, fcc Pt and O₂ molecules.", "Our list of phases has no other structure of this formula, so none was compared.", "In our tests on compounds of Rh, Ir, Pd, Pt or Au with oxygen or a halogen, the gap in r²SCAN was typically 30 to 50% narrower than HSE06's, which may itself be too wide."], "structure": {"cell": {"a": 6.752, "c": 5.601}, "sites": [["La", "4j", 0.1065, 0.2615, 0], ["Pt", "4j", 0.4024, 0.6918, 0], ["O", "2e", 0, 0, 0.25], ["O", "8k", 0.2004, 0.5929, 0.2429]], "relaxed_in": "r²SCAN", "before_relaxation": {"source": "a guess, made by putting other elements into another crystal's structure, and relaxing or resizing it with learned potentials", "space_group": "P4_2/m", "cell": {"a": 6.751, "c": 5.601}, "sites": [["La", "4j", 0.1093, 0.2614, 0], ["Pt", "4j", 0.4002, 0.6916, 0], ["O", "2e", 0, 0, 0.25], ["O", "8k", 0.1992, 0.5908, 0.2439]]}}, "values": {"formation_energy_eV_per_atom": -2.379, "energy_above_hull_meV_per_atom": 0, "cohesive_energy_eV_per_atom": 6.09, "band_gap_eV": 2.05, "gap_is_direct": false, "least_direct_gap_eV": 2.24, "density_g_per_cm3": 9.73, "volume_Å3_per_atom": 14.18, "magnetic_order": "none", "formation_energy_with_spin_orbit_eV_per_atom": -2.373, "band_gap_with_spin_orbit_eV": 1.99, "least_direct_gap_with_spin_orbit_eV": 2.17, "dimensions_of_bonding": 3, "is_polar": false, "nearest_neighbours_Å": {"Pt–O": 2.04, "La–O": 2.37}, "neighbours": {"La": "8 O at 2.37 to 2.69 Å [LaO₈ cube]", "Pt": "4 O (2 at 2.04 and 2 at 2.06 Å) and 1 Pt at 2.91 Å [PtO₄ square, angles 84 to 94°]", "O1": "4 La at 2.37 Å", "O2": "2 Pt at 2.04 and 2.06 Å (116° apart) and 3 La (1 at 2.52, 1 at 2.67 and 1 at 2.69 Å)"}, "shortest_distances_of_other_pairs_Å": {"La–Pt": 3.26, "La–La": 3.53}, "lowest_mixture_of_other_formulas": [{"formula": "LaPt2O4", "space_group": "I4_1/a", "share_of_atoms": 0.518, "formation_energy_eV_per_atom": -1.785, "structure_is_by_analogy": true}, {"formula": "La4PtO7", "space_group": "P-1", "share_of_atoms": 0.444, "formation_energy_eV_per_atom": -3.201, "structure_is_by_analogy": true}, {"formula": "Pt", "share_of_atoms": 0.037}], "energy_above_that_mixture_meV_per_atom": -31}, "notes_on_the_results": {"notes": ["Through its 8 O, La shares a face with 1 La, edges with 5 La and 5 Pt, and corners with 4 La and 2 Pt. Through its 4 O, Pt shares edges with 5 La, and corners with 2 La and 4 Pt (Pt–O–Pt 116°).", "The relaxed crystal is itself among the listed phases, one built by analogy with a form of La₂Pd₂O₅.", "No moments survive from a start with parallel spins.", "The band gap is indirect, from a point near k = (0.41, 0.3, 0) to Γ. The least direct gap lies at a point near k = (0.11, 0.11, 0). Here k is in the reciprocal axes of the conventional cell."]}, "run_times": {"relaxation_and_ground_state": ["The learned potential PET-MAD, first guess at the structure, which DFT may not use (18 atoms): 8 s on 4 vCPUs (AMD EPYC).", "r²SCAN single point, 3 runs (18 atoms): from 7 s (24 k-points) to 15 s (36 k-points, spin-polarised) on 4 vCPUs (AMD EPYC), summing to 36 s.", "r²SCAN relaxation (18 atoms, 36 k-points, 6 steps): 15 s on 4 vCPUs (AMD EPYC).", "r²SCAN single point with band energies (18 atoms, 36 k-points, bands at 48 k-points): 9 s on 16 vCPUs (Intel Xeon).", "r²SCAN single point with band energies, 2 runs (18 atoms, 36 k-points): 11 s (bands at 20 k-points) and 23 s (bands at 23 k-points) on 4 vCPUs (AMD EPYC).", "r²SCAN+SOC single point with band energies (18 atoms, 24 k-points, bands at 13 k-points): 16 s on 16 vCPUs (AMD EPYC).", "Together these used 13 vCPU-minutes."]}}